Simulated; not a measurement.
{"formula": "C9H10Cl2N2", "space_group": "P-1", "property": "relaxed structure and formation energy", "method": {"name": "r²SCAN+rVV10", "program": "dft", "known_error": "On molecular and organic crystals with hydrogen in our tests, none with a Hubbard U, it put 14 formation energies 0.1 eV per atom below their measured enthalpies, and made volumes 5% too small, on average. Its competing phases and elements may have used any of our builds. Put on one zero, their energies agreed within 0.13 meV per atom in nine of ten, but about one magnetic run in fifty ended in another state."}, "notes": ["The hull is built from a list of measured and predicted phases of these elements, in the same method. Most of those were relaxed by a learned potential and then loosely by DFT, which in a few left the potential's cell as it was.", "The formation energy leaves out zero-point energy, which matters with so much hydrogen, and in our tests those of compounds rich in N–H bonds lay 0.06 to 0.19 eV per atom below their measured enthalpies.", "The cohesive energy is relative to free atoms, and not to free molecules.", "An organic compound can lie far above the hull and still keep, since its bonds change only over high barriers.", "The groups are judged by their atoms' distances, and leave out bonds to metals.", "A label such as C1 counts that element's sites, in the structure's order.", "The formation energy is relative to graphite, H₂ molecules, N₂ molecules and Cl₂ molecules.", "Our list of phases has no other structure of this formula, so none was compared.", "In a crystal of molecules, the gap in r²SCAN+rVV10 was typically 35 to 45% narrower than by G₀W₀ in our tests."], "values": {"formation_energy_eV_per_atom": -0.204, "energy_above_hull_meV_per_atom": 193, "cohesive_energy_eV_per_atom": 4.77, "band_gap_eV": 2.49, "gap_is_direct": true, "least_direct_gap_eV": 2.49, "density_g_per_cm3": 1.56, "volume_Å3_per_atom": 10.04, "magnetic_order": "none", "covalent_groups_of_non_metals_per_formula_unit": {"C9H10N2": 1}, "dimensions_of_bonding": 0, "is_polar": false, "nearest_neighbours_Å": {"H–N": 1.05, "C–H": 1.08, "C–N": 1.33, "C–C": 1.37, "H–Cl": 2.0}, "neighbours": {"C1, C3, C4, C7 and C8": "1 H at 1.08 to 1.09 Å and 2 C at 1.37 to 1.41 Å (C–C–C 119 to 121°)", "C2": "3 C (2 at 1.41 and 1 at 1.42 Å)", "C5 and C6": "1 N at 1.37 to 1.45 Å and 2 C at 1.37 to 1.42 Å", "C9": "1 H at 1.08 Å, 1 N at 1.33 Å and 1 C at 1.39 Å (N–C–C 121°)", "H1, H2, H3, H4, H6 and H7": "1 C at 1.08 to 1.09 Å", "H5, H8, H9 and H10": "1 N at 1.05 to 1.06 Å, facing 1 Cl at 2.00 to 2.04 Å (N–H···Cl 152 to 175°)", "N1": "1 H at 1.05 Å and 2 C at 1.33 and 1.37 Å (C–N–C 123°)", "N2": "3 H at 1.06 Å and 1 C at 1.45 Å", "Cl1": "2 H at 2.03 and 2.04 Å (95° apart)", "Cl2": "2 H at 2.00 and 2.03 Å (128° apart)"}, "lowest_mixture_of_other_formulas": [{"formula": "NH4Cl", "space_group": "P-43m", "share_of_atoms": 0.522, "formation_energy_eV_per_atom": -0.706, "structure_is_from": "the Materials Project"}, {"formula": "C", "share_of_atoms": 0.37}, {"formula": "CH4", "space_group": "I-43m", "share_of_atoms": 0.109, "formation_energy_eV_per_atom": -0.258, "structure_is_from": "the Materials Project"}], "energy_above_that_mixture_meV_per_atom": 193}, "measured": ["Measured at 295 K: a = 8.060 Å, b = 8.419 Å, c = 8.445 Å, α = 78.08°, β = 78.89° and γ = 61.47° (Acta Crystallographica C, 1998; COD 2007599). The relaxed volume is 5.7% smaller. In the measured cell, the relaxed fractional coordinates put every atom but H within 0.21 Å of its measured place, and every H within 0.37 Å. A measured place of H is often rough, above all where it was found with X-rays, which hardly see H and put it too near the atom that it is bonded to.", "Measured: volume 10.64 Å³/atom (295 K, diffraction)."], "structure": {"cell": {"a": 7.951, "b": 8.223, "c": 8.37, "alpha": 74.52, "beta": 78.67, "gamma": 61.43}, "sites": [["C", "2i", 0.0257, 0.2221, 0.3371], ["C", "2i", 0.0769, 0.902, 0.2376], ["C", "2i", 0.0601, 0.2576, 0.8588], ["C", "2i", 0.096, 0.7428, 0.1878], ["C", "2i", 0.1066, 0.9388, 0.7618], ["C", "2i", 0.1296, 0.7793, 0.7101], ["C", "2i", 0.2081, 0.0653, 0.3351], ["C", "2i", 0.2334, 0.908, 0.2865], ["C", "2i", 0.2363, 0.0975, 0.8586], ["H", "2i", -0.0076, 0.6557, 0.6215], ["H", "2i", 0.049, 0.3775, 0.8983], ["H", "2i", 0.235, 0.6201, 0.1858], ["H", "2i", 0.3265, 0.0712, 0.3745], ["H", "2i", 0.3145, 0.5271, 0.6371], ["H", "2i", 0.3733, 0.7865, 0.2858], ["H", "2i", 0.3632, 0.0865, 0.899], ["H", "2i", 0.3532, 0.5335, 0.8249], ["H", "2i", 0.388, 0.8278, 0.8334], ["H", "2i", 0.4289, 0.6505, 0.6439], ["N", "2i", 0.2552, 0.9466, 0.8125], ["N", "2i", 0.3161, 0.6176, 0.705], ["Cl", "2i", 0.3375, 0.3432, 0.5027], ["Cl", "2i", 0.3774, 0.3402, 0.0351]], "relaxed_in": "r²SCAN+rVV10", "before_relaxation": {"source": "a measured one from the Crystallography Open Database", "space_group": "P-1", "cell": {"a": 8.06, "b": 8.419, "c": 8.445, "alpha": 78.08, "beta": 78.89, "gamma": 61.47}, "sites": [["C", "2i", 0.003, 0.2412, 0.3317], ["C", "2i", 0.0584, 0.9174, 0.2417], ["C", "2i", 0.0687, 0.2478, 0.8556], ["C", "2i", 0.0793, 0.7559, 0.1956], ["C", "2i", 0.1201, 0.9264, 0.7655], ["C", "2i", 0.1457, 0.7641, 0.7181], ["C", "2i", 0.1815, 0.086, 0.3377], ["C", "2i", 0.2089, 0.9279, 0.2943], ["C", "2i", 0.2409, 0.0911, 0.8621], ["H", "2i", 0.019, 0.652, 0.637], ["H", "2i", 0.063, 0.352, 0.891], ["H", "2i", 0.202, 0.647, 0.205], ["H", "2i", 0.283, 0.087, 0.371], ["H", "2i", 0.329, 0.53, 0.663], ["H", "2i", 0.329, 0.823, 0.301], ["H", "2i", 0.345, 0.077, 0.896], ["H", "2i", 0.353, 0.551, 0.815], ["H", "2i", 0.374, 0.843, 0.837], ["H", "2i", 0.429, 0.629, 0.67], ["N", "2i", 0.2633, 0.9387, 0.8194], ["N", "2i", 0.3307, 0.6045, 0.7188], ["Cl", "2i", 0.3563, 0.3317, 0.5088], ["Cl", "2i", 0.3784, 0.3431, 0.0391]]}}, "notes_on_the_results": {"notes": ["DFT reaches this structure both by itself and after a learned potential has taken the relaxation's first steps. No distortion of lower symmetry was looked for, except any that an order of spins or orbitals brings, so the crystal may be unstable against one.", "Its volume ends 6% smaller than in the measured structure from which it began. The calculation leaves out thermal and zero-point expansion.", "The strongest bonds, judged by their lengths, form separate C₉H₁₀N₂ groups and single Cl atoms, and the shortest contact between those is H–Cl at 2.00 Å. Between atoms other than H it is N–Cl at 3.00 Å.", "No moments survive from a start with parallel spins.", "The band gap is direct, at the zone-boundary point k = (0, 0, 0.5). Here k is in the reciprocal axes of the conventional cell."]}, "run_times": {"relaxation_and_ground_state": ["The learned potential PET-MAD, first guess at the structure, which DFT may not use (46 atoms): 37 s on 4 vCPUs (AMD EPYC).", "r²SCAN+rVV10 single point, 2 runs (46 atoms, 3×3×3 k-mesh, spin-polarised): 12 to 13 s each on 16 vCPUs (AMD EPYC).", "r²SCAN+rVV10 relaxation, 4 runs (46 atoms): from 10 s (3×3×3 k-mesh, 2 steps) to 30 s (3×3×3 k-mesh, 13 steps) on 16 vCPUs (AMD EPYC), summing to 77 s.", "r²SCAN+rVV10 single point with band energies, 2 runs (46 atoms, 3×3×3 k-mesh): 10 s (bands at 22 k-points) and 22 s (bands at 106 k-points) on 16 vCPUs (AMD EPYC).", "Together these used 38 vCPU-minutes."]}}